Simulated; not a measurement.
{"formula": "Ti6O", "space_group": "P-31c", "property": "dilute substitutional solute", "of": {"solute": "Al"}, "method": {"name": "r²SCAN supercell, relaxed in a fixed cell and corrected for its strain", "program": "dft", "known_error": "In pure non-magnetic metals, plain r²SCAN missed 22 measured heats of solution by 0.13 eV on average and up to 0.5, 32 changes of volume by 0.6 Å³ and up to 3.8, with transition metals' the worst, and 18 bindings with a vacancy by 0.07 eV and up to 0.2, and all three heats at saturation were 0.3 to 0.7 eV too high; no compound was checked."}, "notes": ["One atom of Al took the place of one of Ti or O in a supercell of 56 atoms that repeats every 9.4 Å, and the atoms were relaxed in the fixed cell. Each of two unlike sites was calculated.", "No site between the atoms was calculated. Each relaxation kept its starting symmetry, so a lower form with less would have been missed. Zero-point motion and the entropy of vibrations are left out."], "structure": {"cell": {"a": 5.103, "c": 9.444}, "sites": [["Ti", "12i", -0.005, 0.3316, 0.619], ["O", "2c", "1/3", "2/3", 0.25]], "relaxed_in": "r²SCAN", "starting_structure": "a measured one from the Crystallography Open Database"}, "values": {"replaces": "Ti", "heat_of_solution_from_its_element_eV": -0.12, "chemical_potential_of_the_replaced_atom_for_that_heat_from_its_element_eV": -0.03, "heat_of_solution_at_saturation_eV": 0.98, "change_of_volume_Å3_per_solute_atom": -1.3}, "ground_state": {"method": "r²SCAN", "program": "dft", "energy_above_hull_meV_per_atom": 0, "magnetic_order": "none"}, "notes_on_the_results": {"notes": ["Its heat of solution on Ti is −0.12 eV, counted from fcc Al (space group Fm-3m), so dissolving it gives off heat. That is for the growth of the host that favours the solute most, with a chemical potential, counted from the element at 0 K, of −0.03 eV for Ti, in equilibrium with solid Ti₃O from our own calculations. It would be 2.72 eV on O, in the growth that favours each. So those differences aren't site preferences. In a growth in which the host is poorest in Ti, the Al prefers the site of Ti to that of O by 3.00 eV. In a growth in which the host is poorest in O, the Al prefers the site of Ti to that of O by 2.81 eV. At saturation the heat on Ti is 0.98 eV, with chemical potentials, counted from the elements at 0 K, of −1.10 eV for Al and −0.03 eV for Ti, in equilibrium with solid Ti₃O from our own calculations and solid Ti₃Al from the Materials Project. That heat depends on how stable solid Ti₃O really is, for which only a predicted structure was used. The higher that is, the less dissolves.", "Relaxing moves the nearest atom, O, by 0.14 Å outwards. By the cell's stress and the host's bulk modulus, each atom of Al would shrink the crystal by 1.3 Å³, or 8% of a mean atom's volume. No moment was put on the solute."]}, "run_times": {"this_property": ["Choice of a supercell: 2 s on 16 vCPUs (AMD EPYC).", "r²SCAN single point (14 atoms, 864 k-points): 42 s on 4 vCPUs (Intel Xeon 6975P-C).", "r²SCAN single point, 6 runs: from 12 s (14 atoms, 864 k-points) to 6.4 min (56 atoms, 6×6×6 k-mesh) on 16 vCPUs (AMD EPYC), summing to 15 min.", "r²SCAN relaxation in a fixed cell, 4 runs (56 atoms, 3×3×3 k-mesh): from 76 s to 97 s (both of those: 5 steps) on 16 vCPUs (AMD EPYC), summing to 6.0 min.", "Together these used 5.6 vCPU-hours.", "Its runs, timed or not, include those on the perfect crystal, but not any shared ones behind its elements' energies and its competing phases."]}}